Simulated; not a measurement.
{"formula": "Ca2UO5", "space_group": "P2_1/c", "property": "Bader charges", "method": {"name": "r²SCAN, with Bader's analysis of the density", "program": "our DFT code", "known_error": "In our tests on over 100 crystals, our DFT code's and VASP's mean charges of an element differed by 0.01 e in the median, and by about 0.3 e at most, in perchlorates, where our DFT code's match a calculation with all the electrons."}, "notes": ["Sites are numbered by element in the order of the structure's list, and are given only where an element's atoms differ by 0.05 e or more.", "A Bader charge is not an oxidation state: in a salt it's usually smaller, and in an alloy it also counts how the atoms share the space.", "Our own script averages the atoms' charges, and gives any maximum of the density on a bond between two like atoms of a non-metal or metalloid to those atoms.", "The values leave out spin–orbit coupling.", "The remaining notes are on the crystal's structure and ground state.", "Where empty 5f levels set the gap, that in r²SCAN can be far narrower than a hybrid functional's, and we haven't tested it against measurement.", "With spin–orbit coupling a gap in r²SCAN is usually too narrow, so it needn't be nearer the real one than the gap without."], "values": {"mean_charges_e": {"Ca": 1.61, "U": 2.96, "O": -1.24}, "charges_of_unlike_sites_e": {"O1": -1.29, "O2": -1.18, "O3": -1.28, "O4": -1.22, "O5": -1.22}, "mean_basin_volumes_Å3": {"Ca": 12.3, "U": 14.3, "O": 15.5}}, "structure": {"cell": {"a": 7.895, "b": 5.453, "c": 11.4, "beta": 108.18}, "sites": [["Ca", "4e", 0.1531, 0.007, 0.3617], ["Ca", "4e", 0.3465, 0.5594, 0.182], ["U", "2a", 0, 0, 0], ["U", "2b", 0.5, 0, 0], ["O", "4e", 0.0531, 0.6715, 0.6733], ["O", "4e", 0.1174, 0.1929, 0.5706], ["O", "4e", 0.2497, 0.6836, 0.5032], ["O", "4e", 0.3788, 0.219, 0.8561], ["O", "4e", 0.4826, 0.7445, 0.8679]], "relaxed_in": "r²SCAN", "starting_structure": "a calculated one from the Materials Project"}, "ground_state": {"method": "r²SCAN", "program": "our DFT code", "energy_above_hull_meV_per_atom": 26, "magnetic_order": "none"}, "run_times": {"this_property": ["Our DFT code, r²SCAN single point with Bader charges (32 atoms, 96 k-points): 68 s on 16 vCPUs (AMD EPYC)."]}}